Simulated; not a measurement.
{"formula": "NdP5O14", "space_group": "P2_1/c", "property": "effective masses", "method": {"name": "r²SCAN without spin–orbit coupling or phonons, as the bare bands' conductivity masses, averaged over each edge's carriers at 300 K", "program": "Our DFT code and BoltzTraP2 26.3.1"}, "notes": ["A carrier's mass is the harmonic mean over directions.", "The distance to the next band is the least at one k-point, among the states within 0.1 eV of the edge.", "A density-of-states mass gives the effective density of states at 300 K, and can lie under the conductivity mass where a band isn't parabolic.", "Real 4f levels, which are left out, can lie within the gap, and then take the place of a band edge.", "Values are capped at 50 mₑ. A heavier mass is only rough, and the interpolation's noise can make it far too light.", "The remaining notes are on the crystal's structure and ground state.", "Nd is calculated as trivalent, with its 4f electrons held in the core, so their moment and levels are left out. Its PAW file is pslibrary's, regenerated with an added f projector that was set by agreement with VASP.", "The gap in r²SCAN is usually too narrow, but the 4f levels that are left out, above all Pr's and Tb's, can really lie inside a wide gap, and make the real one narrower still."], "caution": "Some of these results are doubtful; see the notes after them.", "structure": {"cell": {"a": 8.795, "b": 9.036, "c": 13.058, "beta": 90.65}, "sites": [["Nd", "4e", 0.223, 0.1907, 0.0015], ["P", "4e", 0.0101, 0.5075, 0.7047], ["P", "4e", 0.1858, 0.7462, 0.4998], ["P", "4e", 0.2525, 0.5477, 0.1647], ["P", "4e", 0.2757, 0.5519, 0.8369], ["P", "4e", 0.492, 0.0028, 0.8253], ["O", "4e", 0.0329, 0.6858, 0.9928], ["O", "4e", 0.0835, 0.1189, 0.8494], ["O", "4e", 0.0875, 0.1148, 0.1516], ["O", "4e", 0.0877, 0.5678, 0.2057], ["O", "4e", 0.1324, 0.5999, 0.7721], ["O", "4e", 0.2099, 0.5847, 0.4984], ["O", "4e", 0.2678, 0.0951, 0.3836], ["O", "4e", 0.2749, 0.6927, 0.1009], ["O", "4e", 0.2807, 0.0902, 0.6089], ["O", "4e", 0.2957, 0.684, 0.9133], ["O", "4e", 0.3605, 0.5795, 0.2578], ["O", "4e", 0.4141, 0.5816, 0.7658], ["O", "4e", 0.4169, 0.1153, 0.1261], ["O", "4e", 0.423, 0.123, 0.8854]], "relaxed_in": "r²SCAN", "starting_structure": "a measured one from the Crystallography Open Database"}, "values": {"electron_mass_mₑ": 0.58, "electron_masses_by_direction_mₑ": {"at 14° from c": 0.55, "at 14° from the normal to the bc plane": 0.59, "along b": 0.61}, "electron_density_of_states_mass_mₑ": 0.57, "effective_density_of_conduction_states_at_300_K_per_cm3": 1.1e+19, "conduction_bottom_at": "Γ", "distance_to_the_next_conduction_band_eV": 0.33, "hole_mass_mₑ": 26, "hole_masses_by_direction_mₑ": {"at 6° from c": 19, "along b": 23, "at 6° from the normal to the bc plane": "over 50"}, "hole_density_of_states_mass_mₑ": 11, "effective_density_of_valence_states_at_300_K_per_cm3": 9.7e+20, "valence_top_at": "Γ", "distance_to_the_next_valence_band_eV": 0.0}, "ground_state": {"method": "r²SCAN", "program": "our DFT code", "energy_above_hull_meV_per_atom": 0, "magnetic_order_without_4f_moments": "none"}, "notes_on_the_results": {"notes": ["Holes, whose edge lies at Γ: 19.4 mₑ at 6° from c, 23.0 along b and 53 at 6° from the normal to the bc plane, with a harmonic mean of 26.4. Their density-of-states mass, with all bands and valleys, is 11.4 mₑ. At the edge's own wavevector, the next band lies 0.09 eV lower. Among the states within 0.1 eV of the edge, that vertical distance falls to zero."], "on_the_method": {"known_error": "We have no test on bands as narrow as its holes', whose masses depend strongly on the functional, and whose real carriers often hop as small polarons."}}, "run_times": {"this_property": ["Our DFT code, r²SCAN single point with band energies, 5 runs (80 atoms, 12 k-points): from 31 s (bands at 22 k-points) to 5.6 min (bands at 320 k-points) on 16 vCPUs (AMD EPYC), summing to 13 min.", "BoltzTraP2, band interpolation and Boltzmann transport (80 atoms, 19 bands, 258 irreducible k-points): 4 s on 4 vCPUs (AMD EPYC).", "Together these used 3.5 vCPU-hours."]}}